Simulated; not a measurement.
{"formula": "Cs3GaBi2", "space_group": "Ibam", "property": "orbital make-up of the electronic states", "method": {"name": "r²SCAN+rVV10, with Löwdin's projections of the states", "program": "our DFT code", "known_error": "In our tests on 61 crystals, our DFT code and VASP agreed within 0.05 eV on a centre and 1 point on a share nine times in ten, but another choice of orbitals often changes a share by 10 to 60% of itself, and typically moves a centre by 0.1 eV, or by 0.3 for an early metal's d and 0.7 for a metal's p."}, "notes": ["Our DFT code projects the states on free atoms' orbitals, made orthogonal by Löwdin's method, and our own script averages over energy, so counts and shares are approximate.", "A shell's centre is the mean energy of the middle 80% of its filled states, over all its element's atoms, and its marks are the means around their 10% and 90% points. Its count includes its share of the bonds, so a formally empty shell has one too.", "Energies are from the valence-band top, and states are counted down to −17 eV. A shell may have gaps between its marks, so its centre is a mean and needn't be a level. Weight in a distant band can pull a mark far out, and the centre too.", "The shares of the highest filled and the lowest empty state are means over any states that are degenerate with them. Those within 0.3 eV can differ, since a flatter band nearby can outweigh that state.", "The empty d shell of Cs isn't projected on, so the other atoms' shares take in part of that weight.", "These states are calculated without spin–orbit coupling, which would split Bi 6p and Cs 5p, and could mix or swap the make-up of the band edges.", "The remaining notes are on the crystal's structure and ground state.", "The ground state's two gaps alone don't show whether spin–orbit coupling has inverted the bands.", "Without spin–orbit coupling, the gap in r²SCAN+rVV10 of a compound of Pb, Bi or Po can be far wider than the real one, as it is in PbTe and Bi₂Te₃.", "With spin–orbit coupling a gap in r²SCAN+rVV10 is usually too narrow, unless the bands are inverted, so it needn't be nearer the real one than the gap without."], "caution": "Some of these results are doubtful; see the notes after them.", "structure": {"cell": {"a": 9.088, "b": 16.051, "c": 7.591}, "sites": [["Cs", "4a", 0, 0, 0.25], ["Cs", "8j", 0.2151, 0.3321, 0], ["Ga", "4b", 0.5, 0, 0.25], ["Bi", "8j", 0.1703, 0.5907, 0]], "relaxed_in": "r²SCAN+rVV10", "starting_structure": "a calculated one, made by putting other elements into a structure from the Materials Project or the Crystallography Open Database and relaxing it with the learned potential PET-OMat"}, "values": {"filled_shells": {"Cs 5p": {"electrons_per_atom": 6.0, "centre_eV": -9.87, "lower_mark_eV": -10.6, "upper_mark_eV": -9.4}, "Ga 4s": {"electrons_per_atom": 1.2, "centre_eV": -5.64, "lower_mark_eV": -10.1, "upper_mark_eV": -4.8}, "Ga 4p": {"electrons_per_atom": 2.0, "centre_eV": null, "lower_mark_eV": null, "upper_mark_eV": -0.9}, "Bi 6s": {"electrons_per_atom": 1.7, "centre_eV": -10.0, "lower_mark_eV": -11.1, "upper_mark_eV": -7.5}, "Bi 6p": {"electrons_per_atom": 4.1, "centre_eV": -1.13, "lower_mark_eV": -4.0, "upper_mark_eV": -0.2}}, "shares_within_0.3_eV_of_the_valence_band_top_percent": {"Bi 6p": 88, "Ga 4p": 1, "the rest": 11}, "shares_within_0.3_eV_of_the_conduction_band_bottom_percent": {"Bi 6p": 20, "Bi 6s": 14, "Ga 4s": 3, "the rest": 63}, "shares_of_the_highest_filled_state_percent": {"Bi 6p": 93, "the rest": 7}, "shares_of_the_lowest_empty_state_percent": {"Bi 6s": 18, "Bi 6p": 7, "Ga 4s": 2, "the rest": 73}}, "ground_state": {"method": "r²SCAN+rVV10", "program": "our DFT code", "energy_above_hull_meV_per_atom": 38, "magnetic_order": "none"}, "notes_on_the_results": {"notes": ["Part of Ga 4p lies far down, among the s bands, which pull its lower mark down to −10.4 eV, and can pull its centre too, which comes out at −3.22 eV, so neither is given as a value.", "The highest energy at which Cs 5p holds most of the states is −9.23 eV, and the next band begins 3.55 eV above that.", "The rest of the states lies in shells that aren't named, such as most elements' outer s, or in no orbital, as between the atoms. At the conduction-band bottom it is so large that the named shells are a poor description. Most metals' empty p shells aren't projected on, so their neighbours' counts and shares take in part of that weight."]}, "run_times": {"this_property": ["Our DFT code, r²SCAN+rVV10 single point with density of states (12 atoms, 5×5×5 k-mesh, 8×8×8 k-mesh for the density of states): 55 s on 16 vCPUs (Intel Xeon)."]}}